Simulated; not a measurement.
{"formula": "Li2Tm3Ge3", "space_group": "Cmcm", "property": "magnetic moments under pressure", "method": {"name": "r²SCAN, from cells of slightly less and more volume with the shape and atoms relaxed, at 0 K", "program": "our DFT code", "known_error": "In our tests of r²SCAN on three strongly magnetic metals, the net moment's fall with pressure was within 12% of the measured one in two of them, but three times too small in YFe₂, and in 29 crystals whose d ln m/d ln V was 1 or more, another meta-GGA found no magnetic order in half, and typically differed by a factor of two in the rest; none of those tests used our PAW files with 4f in the core."}, "notes": ["The remaining notes are on the crystal's structure and ground state.", "Tm is calculated as trivalent, with its 4f electrons held in the core, so their moment and levels are left out. Its PAW file is pslibrary's, regenerated with an added f projector that was set by agreement with VASP.", "r²SCAN can give a metal moments that are too large, or that the real one lacks, and can choose the wrong order."], "caution": "The crystal's structure or ground state is in some doubt; see the notes after the results.", "structure": {"cell": {"a": 4.146, "b": 11.105, "c": 13.917}, "sites": [["Li", "8f", 0, 0.2205, 0.0788], ["Tm", "4c", 0, 0.6387, 0.25], ["Tm", "8f", 0, 0.0721, 0.617], ["Ge", "4c", 0, 0.3315, 0.25], ["Ge", "8f", 0, 0.4011, 0.5452]], "relaxed_in": "r²SCAN", "starting_structure": "a calculated one from the Materials Project"}, "values": {"log_moment_slope_with_log_volume": -0.47, "hydrostatic_bulk_modulus_GPa": 62.7}, "ground_state": {"method": "r²SCAN", "program": "our DFT code", "energy_above_hull_meV_per_atom": 86, "magnetic_order_without_4f_moments": "ferromagnetic", "kind_of_order_is_decided_in_this_method": false}, "notes_on_the_results": {"notes": ["With 2% less and more volume (steps of 0.02 in ln V), and the shape and atoms relaxed, in the same magnetic order, the pressure changes by +1.31 and −1.20 GPa, which is a bulk modulus of 62.7 GPa. Each 1% of volume changes a by 0.18%, b by 0.64% and c by 0.18%.", "The integral of the spin density's size, which is 0.13 μB per atom, changes by +0.87% when squeezed and by −1.02% when stretched, so d ln m/d ln V is −0.47. The net moment changes by +0.003 and −0.004 μB per formula unit.", "The remaining notes are on the crystal's structure and ground state.", "The magnetic order is undecided, since a rougher run with opposed spins, which are slight within the atomic spheres, ended near or below parallel spins and wasn't followed up."]}, "run_times": {"this_property": ["Our DFT code, r²SCAN relaxation in a fixed cell, 6 runs (16 atoms, 288 k-points, spin-polarised): from 54 s (2 steps) to 1.7 min (4 steps) on 16 vCPUs (AMD EPYC), summing to 8.4 min."]}}